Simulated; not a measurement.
{"formula": "Y2InSn", "space_group": "P4/mmm", "property": "electric field gradients and quadrupole couplings", "method": {"name": "r²SCAN", "program": "dft", "known_error": "In our tests on 74 crystals, none a known magnet or with a U, 83 quadrupole couplings lay typically 10% from the measured ones, but small ones can be far off, and in four salts with nearly degenerate d orbitals Fe's Mössbauer splittings were mostly 1.6 to 3 times too large."}, "notes": ["The gradients are for atoms at rest. Vzz is the tensor's principal value of largest size. A coupling is the size of eQVzz/h, for the isotope's tabulated quadrupole moment Q (Stone, IAEA, INDC(NDS)-0833, 2021).", "Spin–orbit coupling is left out, which can move the gradients at and beside In and Sn. In our tests it moved some heavy elements' by next to nothing, and Bi's in Bi₂Se₃ by over half.", "The gradients are those of the magnetic state, whose order, uneven filling of the orbitals or slight distortion can give a site a gradient or an asymmetry that the structure's symmetry forbids. Where it makes a site's atoms differ, the largest is given. An NQR line leaves out the hyperfine field of that order, which would split it."], "caution": "Some of these results are doubtful; see the notes after them.", "values": {"sites": {"Y": {"Vzz_1e21_V_per_m2": -1.02, "asymmetry": 0.54}, "In": {"Vzz_1e21_V_per_m2": -18.5, "asymmetry": 0.0, "Vzz_axis": "along c", "isotope": "115In", "quadrupole_coupling_size_MHz": 345, "highest_NQR_line_MHz": 57.5}, "Sn": {"Vzz_1e21_V_per_m2": -16.8, "asymmetry": 0.0}}}, "structure": {"cell": {"a": 4.883, "c": 4.436}, "sites": [["Y", "2e", 0, 0.5, 0.5], ["In", "1a", 0, 0, 0], ["Sn", "1c", 0.5, 0.5, 0]], "relaxed_in": "r²SCAN", "starting_structure": "a calculated one from the Alexandria database"}, "ground_state": {"method": "r²SCAN", "program": "dft", "energy_above_hull_meV_per_atom": 124, "magnetic_order": "antiferromagnetic"}, "notes_on_the_results": {"notes": ["By Löwdin's projections, In's p orbital along the axis of Vzz holds 0.95 electrons, and the two across it 0.68 each on average. These counts move charge from anions to cations, so they compare only between sites with like neighbours, and to about 0.03 electron. In our tests such counts followed large changes of a gradient, but not always those of about 10%.", "At Y and Sn, a coarser mesh of k-points may change the gradient by up to a quarter, or by 0.04 × 10²¹ V/m² where it is small.", "The remaining notes are on the crystal's structure and ground state.", "Another structure of this formula, one from OQMD in space group Amm2, lies 106 meV per atom below the crystal.", "DFT often gives a metal weak moments that the real one lacks, so this one's may not be real."]}, "run_times": {"this_property": ["r²SCAN single point with electric field gradients, 2 runs (8 atoms, spin-polarised): 20 s (810 k-points) and 49 s (1,960 k-points) on 16 vCPUs (Intel Xeon).", "r²SCAN single point (8 atoms, 980 k-points, spin-polarised): 27 s on 16 vCPUs (Intel Xeon).", "Together these used 26 vCPU-minutes."]}}